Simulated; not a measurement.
{"formula": "UNi5", "space_group": "F-43m", "property": "Bader charges", "method": {"name": "r²SCAN, with Bader's analysis of the density", "program": "our DFT code", "known_error": "In our tests on over 100 crystals, our DFT code's and VASP's mean charges of an element differed by 0.01 e in the median, and by about 0.3 e at most, in perchlorates, where our DFT code's match a calculation with all the electrons."}, "notes": ["Sites are numbered by element in the order of the structure's list, and are given only where an element's atoms differ by 0.05 e or more.", "A Bader charge is not an oxidation state: in a salt it's usually smaller, and in an alloy it also counts how the atoms share the space.", "Our own script averages the atoms' charges, and gives any maximum of the density on a bond between two like atoms of a non-metal or metalloid to those atoms.", "Electrons between the atoms, as in an electride, count as an atom's unless the density has a maximum there.", "The values leave out spin–orbit coupling.", "The remaining notes are on the crystal's structure and ground state.", "A real form can lie above another if it is made at high pressure or temperature. DFT can also misrank two forms, as r²SCAN puts rutile above anatase, and hcp Co above bcc.", "A partly filled 5f shell has several states in r²SCAN, and a calculation can end in one that is up to 0.1 eV per atom above the lowest, with another gap and another ranking of the magnetic orders. In our tests, r²SCAN's volumes for metals with moments on uranium ran from 4% too small to 7% too large.", "DFT can miss strong correlation in the 5f bands of uranium, so the real states at the Fermi level may be quite different.", "r²SCAN can give a metal moments that are too large, or that the real one lacks, and can choose the wrong order."], "caution": "The crystal's structure or ground state is in some doubt; see the notes after the results.", "values": {"mean_charges_e": {"U": 1.37, "Ni": -0.27}, "charges_of_unlike_sites_e": {"Ni1": -0.19, "Ni2": -0.3}, "mean_basin_volumes_Å3": {"U": 17.5, "Ni": 11.6}}, "structure": {"cell": {"a": 6.705}, "sites": [["U", "4a", 0, 0, 0], ["Ni", "4c", 0.25, 0.25, 0.25], ["Ni", "16e", 0.6241, 0.6241, 0.6241]], "relaxed_in": "r²SCAN", "starting_structure": "a calculated one from the Materials Project"}, "ground_state": {"method": "r²SCAN", "program": "our DFT code", "energy_above_hull_meV_per_atom": 6, "magnetic_order": "ferrimagnetic"}, "notes_on_the_results": {"notes": ["The remaining notes are on the crystal's structure and ground state.", "The crystal lies 6 meV per atom above another structure of this formula, one built by analogy with a form of NpNi₅, in space group P6/mmm.", "The ground state's moments on uranium are the spins alone, without the orbital moments that spin–orbit coupling brings. The real moments on uranium, and their order, may be quite different, and in many such metals they vanish.", "Spin–orbit coupling takes the ground state's largest spin moment from 0.75 to 0.46 μB."]}, "run_times": {"this_property": ["Our DFT code, r²SCAN single point with Bader charges (6 atoms, 11×11×11 k-mesh, spin-polarised): 1.7 min on 4 vCPUs (AMD EPYC)."]}}